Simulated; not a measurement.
{"molecule": "SrI", "what": "The cross section and rate for the ionisation of strontium monoiodide by electrons, with its polarisability, in the gas", "formula": "ISr", "about": "Each species is calculated as one molecule in vacuum, in its lowest form found. Molecules are chosen to fill series, and some have never been made.", "series": ["The ions of MI, in the gas", "The ions of SrX, in the gas"], "method": {"structure": "The lowest form found of the neutral, a doublet, from starts that the learned potential OrbMol-v2 proposed. It was relaxed in ωB97X-D3(BJ), in PySCF.", "cross_section": "The binary-encounter-Bethe (BEB) model of Kim and Rudd (Phys. Rev. A 50, 3954), a formula with no fitted constant, on the binding and kinetic energies of Hartree–Fock orbitals from PySCF 2.15.1. Those are in def2-TZVP. The level with the largest share (92%) of the orbital that ωB97X-D3(BJ)'s ion lacks is moved to ωB97M-V's vertical ionisation energy, as is any that lies above that, and the others keep Hartree–Fock's energies, which are often too deep. The rates depend strongly on those levels, so they're rougher than the peak. It's the total over all the ions that a collision gives, but leaves out excitation followed by autoionisation. Orbitals of like energies are listed together. Atoms beyond Ne have that basis uncontracted, and SBKJC core potentials, after Huo and Kim (Chem. Phys. Lett. 319, 576). Ionisation from those cores is left out.", "on_G₀W₀'s_levels": "The same sum, on ωB97X-D3(BJ)'s orbitals in that basis, with their binding energies from PySCF's G₀W₀ (density-fitted, by analytic continuation), and with no level moved. Each estimates a band of the photoelectron spectrum, without spin–orbit coupling, though beyond about 20 eV a real band often breaks up into satellites. Levels that DFT puts deeper than 40 eV only keep DFT's energies, and are marked so. A level's make-up is Löwdin's, in the free atoms' orbitals. Each spin has levels of its own, which only roughly stand for the ion's multiplets.", "dipole_and_polarisability": "ωB97M-V without its VV10 term, in PySCF, with all electrons in x2c-TZVPPall and diffuse functions. The polarisability is the electronic part alone, from the dipole in small static fields."}, "checks_against_measurements": ["On 13 measured peak cross sections of main-group molecules (etchants, CO2 and halides of Si, Ga, Ge and Sn), BEB on Hartree–Fock's levels is off by a mean of 1.54 Å² (20.6%), and it misses the limits that were set beforehand (20% in values, 50% in their differences, and 85% of those with the right sign). Its mean signed error is -9.8%, and its largest is 3.71 Å². Its differences between related molecules are 38% off, and 10 of the 11 that are clearly not zero have the right sign. On those 13, BEB on G₀W₀'s levels is off by 22.7%, and misses the limits too. On 7 more (alcohols, oxides of nitrogen and C2H2), which are too few to judge, the two are off by 12.5% and 20.6%, or 16.1% and 19.5% with a rough value for SiMe4.", "The rates, and the cross sections away from the peak, aren't checked.", "On 240 measured photoelectron bands up to 20 eV, of 50 small closed-shell molecules with no metal (matched in order), G₀W₀ is off by a mean of 0.24 eV (1.6%) and at most 1.0 eV, which passes the limit of 3% that was set beforehand. On 58 measured first bands of closed shells, many with heavy atoms, G₀W₀ is off by a mean of 0.15 eV (1.3%) and at most 0.5 eV, which passes the limit of 3% that was set beforehand. Radicals' aren't checked.", "On 16 measured polarisabilities (of hydrides, halides, three metallocenes and OsO4), ωB97M-V is off by a mean of 0.31 Å³ (3.6%), which passes the limit of 6% that was set beforehand, as do its trends. It had no case like this one, so this counts as unchecked."], "vertical_ionisation_energy_eV": {"ωB97M-V": 5.49, "PBE0-D3(BJ)": 5.57, "r²SCAN-D4": 5.48, "B2GP-PLYP-D3(BJ)": 5.58, "CCSD(T)": 5.58}, "Hartree–Fock_orbitals_[binding_eV,kinetic_eV,electrons]": [[5.6, 2.9, 1, "moved to the ionisation energy"], [9.3, 12.0, 4], [10.0, 12.7, 2], [22.7, 10.0, 2]], "BEB_cross_section_Å²": {"8 eV": 1.89, "10 eV": 3.26, "12 eV": 5.34, "15 eV": 7.71, "20 eV": 10.0, "30 eV": 11.8, "50 eV": 11.7, "70 eV": 10.7, "100 eV": 9.27, "200 eV": 6.28, "500 eV": 3.27, "1000 eV": 1.89}, "its_peak": {"eV": 38, "Å²": 12.0}, "BEB_rate_coefficient_for_Maxwellian_electrons_m³_per_s": {"kT = 2 eV": {"value": 4.4e-15, "with_the_methods'_highest_and_lowest_ionisation_energies": [4.1e-15, 4.4e-15]}, "kT = 3 eV": {"value": 1.6e-14, "with_the_methods'_highest_and_lowest_ionisation_energies": [1.5e-14, 1.6e-14]}, "kT = 5 eV": {"value": 5.3e-14, "with_the_methods'_highest_and_lowest_ionisation_energies": [5.2e-14, 5.3e-14]}, "kT = 10 eV": {"value": 1.5e-13, "with_the_methods'_highest_and_lowest_ionisation_energies": [1.5e-13, 1.5e-13]}}, "on_G₀W₀'s_levels": {"G₀W₀_levels_[binding_eV,kinetic_eV,electrons,make-up]": [[5.8, 3.1, 1, "82% Sr 5s"], [9.0, 12.1, 4, "98% I 5p"], [9.6, 12.8, 2, "93% I 5p"], [19.5, 10.2, 2, "97% I 5s"]], "BEB_cross_section_Å²": {"8 eV": 1.42, "10 eV": 2.99, "12 eV": 5.16, "15 eV": 7.61, "20 eV": 10.0, "30 eV": 12.0, "50 eV": 12.0, "70 eV": 11.0, "100 eV": 9.54, "200 eV": 6.46, "500 eV": 3.37, "1000 eV": 1.95}, "its_peak": {"eV": 38, "Å²": 12.3}, "BEB_rate_coefficient_for_Maxwellian_electrons_m³_per_s": {"kT = 2 eV": 3.7e-15, "kT = 3 eV": 1.5e-14, "kT = 5 eV": 5.1e-14, "kT = 10 eV": 1.5e-13}, "agreement": "Its first level, at 5.81 eV, is 6% above ωB97M-V's vertical ionisation energy without its spin–orbit shift. Its peak is 2% above that on Hartree–Fock's levels, and its rate at kT = 3 eV is 9% below theirs."}, "in_ωB97M-V": {"dipole_moment_D": 4.78, "mean_polarisability_Å³": 26.9}, "atoms_in_ωB97X-D3(BJ)_Å": "Sr 0.000 0.000 0.000; I -2.367 0.747 1.423", "run_times": ["ωB97X-D3(BJ) relaxations of a neutral species, with its vibrations, and its single points in four functionals and with spin–orbit coupling, and its ions at that structure, its Hartree–Fock orbitals and its dipole in small fields, in PySCF (2 atoms): 133 s on 4 vCPUs (AMD EPYC).", "ωB97X-D3(BJ) single points of a neutral and its cation, with the neutral's Hartree–Fock orbitals and G0W0 levels, in PySCF (2 atoms): 15 s on 4 vCPUs (AMD EPYC)."]}